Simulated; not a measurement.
{"formula": "AgZnGaS3", "space_group": "Cm", "property": "point defect", "of": {"defect": "Mg on Ga's site"}, "method": {"name": "r²SCAN supercell at one k-point, searched from several starting structures in PBEsol, corrected for its size, and set against HSE06's band edges", "program": "VASP 6.6.1, with our DFT code for the band edges and the permittivity, and pydefect 0.10.1 for the correction", "known_error": "Twenty-four acceptors' levels were 0.26 eV from measured ones on average, and mostly too deep; formation energies were 0.5 eV off for Schottky and Frenkel pairs, nearly all in halides, and a like calculation of neutral oxygen vacancies was 0.8 eV off."}, "notes": ["Charges from +1 to −1 were calculated, in a supercell of 48 atoms whose images lie 9.5 Å apart. There, at one mean-value k-point, away from Γ, VASP relaxed eight defect structures with PBEsol, and then, with r²SCAN, the best at each charge that the defect held. A relaxation stops, often at its first step in the second functional, once it is predicted to gain under 4 meV more in the first or 8 meV in the second, and that gain is counted. One that runs out of steps may have up to 50 meV left. The size correction (after Kumagai and Oba) uses a static permittivity of 8.6 to 9.4 by axis.", "Only the nearest neighbours are listed, so longer bonds may be left out.", "The remaining notes are on the crystal's structure and ground state.", "r²SCAN puts Cu's and Ag's filled d levels too high, so such a compound's gap is typically 0.6 to 1.1 eV too narrow, and can close."], "caution": "Some of these results are doubtful; see the notes after them.", "values": {"host_band_gap_eV": 1.93, "stable_charges": [0, -1], "further_charges_may_be_stable": true, "transition_levels": [{"charges": "0/-1", "above_valence_band_eV": null, "below_conduction_band_eV": null}], "formation_energy_with_fermi_level_at_valence_band_top_eV": {"0": null, "-1": 0.94}, "formation_energy_with_fermi_level_in_mid_gap_eV": -0.02, "growth_for_these_energies": {"favours_the_defect": "most", "chemical_potentials_from_elements_at_0_K_eV": {"Mg": -3.32, "Ga": -2.29}, "in_equilibrium_with": ["the phases into which the crystal would decompose, in its place", "solid AgGaS₂ from the Materials Project", "solid AgS₂ (structure by analogy)", "solid Ag₂S from the Materials Project", "solid MgS from the Materials Project"]}}, "structure": {"cell": {"a": 12.933, "b": 3.798, "c": 5.666, "beta": 115.86}, "sites": [["Ag", "2a", 0, 0, 0], ["Zn", "2a", 0.3326, 0, 0.3155], ["Ga", "2a", 0.6638, 0, 0.6643], ["S", "2a", 0.1777, 0, 0.4378], ["S", "2a", 0.4986, 0, 0.6981], ["S", "2a", 0.8182, 0, 0.0662]], "relaxed_in": "r²SCAN", "starting_structure": "a calculated one, made by putting other elements into a structure from the Materials Project or the Crystallography Open Database and relaxing it with the learned potential PET-OMat"}, "ground_state": {"method": "r²SCAN", "program": "our DFT code", "energy_above_hull_meV_per_atom": 22, "magnetic_order": "none"}, "notes_on_the_results": {"notes": ["Aligned by the mean electrostatic potential, HSE06's valence-band top lies 0.47 eV below r²SCAN's, and its conduction-band bottom 0.21 eV above r²SCAN's, whose gap is 1.25 eV with the supercell's settings. Unless it is said below, a deep level stays put while those edges move, so its depth changes by that edge's shift.", "The level (0/−1) isn't settled: at a charge of 0, the search for a trapped hole found only one that has at most a quarter of its orbital on any one atom, and whose depth this method can't give. Such a carrier can still be a small polaron that one atom shares with its neighbours. By r²SCAN or r²SCAN+rVV10, with the self-interaction taken out, most that we examined had over two thirds of their orbital on seven atoms. It isn't known whether the defect can turn positive.", "At a charge of −1, it has 4 S at 2.34 to 2.44 Å, where Ga had 4 S at 2.23 to 2.34 Å.", "These energies put the crystal 22 meV per atom above its competing phases of other formulas, which is within the functional's error, so it is taken as level with them, which narrows the chemical potentials' range or fixes them.", "These further numbers aren't settled. By r²SCAN's own states, at +1, 0 and −1, (0/−1) lies 0.01 eV inside the valence band. A carrier in a wide orbital is counted from its band edge there, and moves with it from r²SCAN to HSE06. The energy of a hole in a wide orbital depends on the cell. At its one k-point, the perfect crystal's highest filled level lies 0.31 eV below the valence-band top. At a charge of 0 the search for a trapped hole found one that is bound by 0.48 eV, but only 24% of it lies on its leading atom. The distortion that traps the hole costs 0.20 eV, so that its light would peak at 1.25 eV.", "These numbers aren't settled, and are only for information. With the Fermi level at the valence-band top, the formation energy came out at 0.75 eV or less at a charge of 0. A bound isn't a run's energy, but that of the next charge with a weakly bound carrier added.", "With the Fermi level at the valence-band top, the formation energy is 1.39 eV at a charge of +1. By these runs that charge is never stable, and in a larger cell the defect may not keep it.", "With the Fermi level less than 0.99 eV below the conduction-band bottom its energy is below zero, so it would form until it had pushed the Fermi level back."]}, "run_times": {"this_property": ["Our DFT code, r²SCAN single point (6 atoms, 64 k-points): 4 s on 4 vCPUs (AMD EPYC 9R45).", "Our DFT code, HSE06 single point with band energies (6 atoms, 135 k-points, bands at 1 k-point): 69 s on 16 vCPUs (Intel Xeon).", "Our DFT code, r²SCAN single point with band energies (6 atoms, 135 k-points, bands at 4 k-points): 13 s on 4 vCPUs (Intel Xeon).", "Our DFT code, r²SCAN DFPT Γ-point phonons, permittivity and Born charges with their ground state (6 atoms, 200 k-points, 1,372-point k-mesh for the density and further k-points of its own for the field's response): 49 s on 16 vCPUs (AMD EPYC).", "pydefect, finite-size charge corrections, 14 runs: 2 s each on 4 vCPUs, summing to 28 s.", "Its runs, timed or not, include those on the perfect crystal, and any on an element, but not those behind its hull of competing phases."]}}